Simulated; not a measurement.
{"property": "hyperfine couplings of a paramagnetic defect, as ESR and ENDOR would see them", "host": "bixbyite In₂O₃", "formula": "In2O3", "defect": "Mo on a site of In next to an interstitial O", "symbol": "Mo_In–O_i", "charge": 0, "spin_S": "1/2", "lies_on": "site 2 of In's 2 kinds (6 O at a mean 2.19 Å in the crystal)", "method": "Every coupling is calculated by DFT, and not measured, in the plane-wave PAW program VASP 6.6.1 (a patched build), with the tensors as in Szász, Hornos, Marsman and Gali (Phys. Rev. B 88, 075202). Each is under its method's name: the screened hybrid HSE06; DD-PBE0, an unscreened hybrid with a share of 1/ε∞ = 0.232 of exact exchange (with ε∞ from r²SCAN in our DFT code); the meta-GGA r²SCAN; or the GGA PBEsol. With less exact exchange a trapped carrier tends to spread further. The cell has 160 sites, on r²SCAN's lattice from our DFT code, with one mean-value k-point, a cutoff of 400 eV and the PAW files In_d, Mo_sv_GW and O. The starting structure and the spin came from an earlier search over sites, shapes and spins, in r²SCAN and HSE06 in our DFT code. HSE06 relaxed it at that spin, aiming at forces under 0.05 eV/Å. Each method was then made self-consistent at that one structure and spin, from HSE06's orbitals. To show the one k-point's error, which is probably smaller in the hybrids, PBEsol was also run on a 2×2×2 Monkhorst–Pack mesh. The contact term includes VASP's perturbative term for the core's polarisation at Mo and O, which VASP finds with a GGA's potential in every method. It leaves out the frozen core's polarisation at In. The calculation is scalar-relativistic, with no spin–orbit coupling, and so has no g shift and no orbital term. It has no vibrations either. Nuclear spins, moments and abundances are from EasySpin's table, after Stone (IAEA INDC(NDS)-0658 and 0650).", "lab_check": "For transition-metal guests' own nuclei, the method missed its check against 28 measured couplings: HSE06's median error in a coupling's size was 39%, with 8 within 30%. DD-PBE0's was 39%, r²SCAN's 51% and PBEsol's 48%. Even the 16 d³ and d⁵ ions of V to Fe, which have little orbital moment, were all too small in size in HSE06, by 30 to 57%. The 5 d⁷ and d⁸ ions of Co, Ni and Cu, whose orbital term is left out, were all too large, by 15 to 216%. For nuclei other than transition-metal guests' own, the method passed its check against 73 measured couplings of 45 centres: HSE06's median error in a coupling's size was 7%, with 65 within 30%. DD-PBE0's was 7%, r²SCAN's 10% and PBEsol's 19%. HSE06's median error in 16 measured quadrupole couplings' sizes was 8%, and 58 of 71 centres had the point group of their source's model. Signs weren't checked, and many of the measured values were read from abstracts or from others' tables. Another 8 measured centres have no finished calculation.", "known_error": "In tests in HSE06 on a few centres, the largest coupling of the atom with the most spin changed by up to 7% in a cell twice as large (5 centres, in SiC, AlN, Si₃N₄ and HfO₂), by up to 3% with a higher cutoff and finer grids (9 centres), and by under 1% when relaxed further (10). In the first two of those tests, weaker couplings changed by up to 11% and 6%. All of those were at the Γ point. For five more centres in smaller cells of InGaZnO₄, In₂O₃ and ZnO, three of them at a mean-value point, the higher cutoff and finer grids changed none by over 4%. In narrower gaps the spin reaches further, and the errors are larger: for Se⁺ in Si, in PBEsol, 512 sites on a mesh changed the nearest Si's coupling by about 20%, and a weaker one by over a factor of two. Each PAW file was tested on a few small radicals or free ions, against all-electron X2C in PySCF in the same functional, with the coupling's operator by our own code. Each isotope below has VASP's error in a for the worst test with s-like spin, and for the worst with pure p or d spin, whose a comes from polarisation alone, where there was such a test. Those errors are percentages of the all-electron HSE06 value, and a positive one lies on the side away from zero. With p or d spin, much of r²SCAN's and PBEsol's difference from HSE06 in a is this error in the core's treatment, so b and the atoms' spins compare the functionals more fairly. The field gradients weren't tested in that way. Quadrupole couplings of B, Zn, Ga, Ge and In may be somewhat off. Searching 61 defects again, with three times the random moves, found a lower state at 7 of their 183 stable charges (4%).", "definitions": "Couplings are for H = S·A·I, with the state's whole spin S, and include the sign of the isotope's magnetic moment. The isotropic part a is the contact term. The axial part b is half of the dipolar principal value of largest size, so an axial tensor has a + 2b along its axis and a − b across it. At g = 2, 28.0 MHz splits a line by 1 mT. Vzz is the electric field gradient's principal value of largest size, and η is |Vxx − Vyy|/|Vzz|. In the methods other than HSE06, b and Vzz are from the principal values whose axes lie nearest to HSE06's. An atom's spin is the net spin, in electrons, of all the space that is nearer to it than to any other atom, so a vacancy's is shared among its neighbours. The parts by angular momentum are those within its PAW sphere, which misses much of a diffuse orbital and can take in some of a neighbour's. Places are in Å from the defect's middle. They and the axes are in the Cartesian frame of the primitive cell below. A small v is a vacancy.", "notes": ["In PBEsol on the mesh a level is partly filled, or a filled one lies above an empty one, so there the state isn't a gapped ground state at this spin.", "Spin lies in the d shell of Mo. Except in high-spin d⁵ and octahedral d³, the missing orbital term can change its couplings by up to a factor of three, or even their sign."], "structure_in_HSE06": {"in_words": "One O lies between the sites, with 1 Mo at 1.80 Å, 2 In at 2.21 to 2.30 Å and 5 O at 2.32 to 2.82 Å. One Mo lies on a 6-fold site of In, with 7 O at 1.80 to 2.38 Å. Those two atoms are 1.80 Å apart. Of the host's other atoms, these have drawn apart: O–In from 2.21 to 2.91 Å.", "atoms_as_element_x_y_z_spin": ["O 0.51 0.68 -0.28 -0.02", "Mo -0.51 -0.68 0.28 0.83", "O 0.61 -0.40 1.84 0.04", "O 0.84 -1.90 -0.64 0.04", "O -1.80 0.45 1.44 0.02", "O -1.73 -2.14 -0.71 0.01", "O -1.57 0.40 -1.26 0.02", "In 2.26 1.68 0.64 0.00", "In -0.22 1.94 -2.06 0.00", "O -1.37 -2.22 1.88 0.00", "O 1.40 2.97 -0.81 0.00", "O 3.28 0.53 -0.84 0.00", "O 0.83 0.42 -3.13 0.00", "In 2.24 -0.88 -2.13 0.00", "O 0.86 2.73 1.94 0.00"]}, "spin_on_all_atoms_by_element": {"HSE06": {"In": 0.04, "Mo": 0.83, "O": 0.13}, "DD-PBE0": {"In": 0.04, "Mo": 0.83, "O": 0.13}, "r²SCAN": {"In": 0.05, "Mo": 0.81, "O": 0.14}, "PBEsol": {"In": 0.14, "Mo": 0.59, "O": 0.28}, "PBEsol on the mesh": {"In": 0.15, "Mo": 0.56, "O": 0.29}}, "isotopes": {"⁹⁵Mo": {"I": "5/2", "γ/2π_MHz/T": -2.788, "Q_barn": -0.022, "natural_abundance_percent": 15.92, "tests_on_radicals": {"with pure d spin": {"all_electron_a_in_HSE06_MHz": 182, "VASP's_error_percent": {"HSE06": -7, "r²SCAN": -14, "PBEsol": -7}}}}, "¹⁷O": {"I": "5/2", "γ/2π_MHz/T": -5.774, "Q_barn": -0.0256, "natural_abundance_percent": 0.038, "tests_on_radicals": {"with s-like spin": {"all_electron_a_in_HSE06_MHz": -275, "VASP's_error_percent": {"HSE06": 3, "r²SCAN": 15, "PBEsol": 6}}, "with pure p spin": {"all_electron_a_in_HSE06_MHz": -58.8, "VASP's_error_percent": {"HSE06": 5, "r²SCAN": 69, "PBEsol": 19}}, "VASP's_error_in_b_in_HSE06_percent": 2}}, "¹¹⁵In": {"I": "9/2", "γ/2π_MHz/T": 9.386, "Q_barn": 0.77, "natural_abundance_percent": 95.71, "tests_on_radicals": {"with s-like spin": {"all_electron_a_in_HSE06_MHz": 3007, "VASP's_error_percent": {"HSE06": -3, "r²SCAN": 0, "PBEsol": 1}}, "with pure p spin": {"all_electron_a_in_HSE06_MHz": -489, "VASP's_error_percent": {"HSE06": -3, "r²SCAN": 2, "PBEsol": -2}}, "VASP's_error_in_b_in_HSE06_percent": 0}}}, "about_the_shells": "No symmetry was imposed on the runs. The approximate point group has those of the crystal's operations that keep the nearby atoms within 0.07 Å (0.2 Å in a flexible network, if its bonds match), and the main spins and their couplings within 15%, in HSE06 or on a mesh if one was run. Spins and tensors are averaged over it, since the supercell and its k-point often have less symmetry than the defect. Where they split like nuclei by more than that, the group found is too low. A shell is the nuclei of one element that lie about as far from the defect's middle and whose principal values match within about 5% of the largest, by symmetry or by chance. Its values are their mean, and its place, neighbours and axis are those of one of them. Only the defect's own atoms, those with the most spin and the most strongly coupled are given, and none that lies nearly as close to the defect's image in the next cell. The values are for one frozen structure, whose spin can be gathered on fewer atoms than ESR finds. A real centre that hops or tunnels between like distortions shows their average, and one on another of the host's sites may differ.", "approximate_point_group": "C1", "shells": [{"nucleus": "⁹⁵Mo", "count": 1, "role": "the defect's own and the one with the most spin in HSE06", "place_Å": "-0.51 -0.68 0.28", "neighbours": "7 O at 1.80 to 2.38 Å", "spin_on_each_atom": {"HSE06": 0.832, "DD-PBE0": 0.828, "r²SCAN": 0.807, "PBEsol": 0.587, "PBEsol on the mesh": 0.556}, "spin_in_its_sphere_in_HSE06": {"s": 0.003, "d": 0.772, "f": 0.001}, "isotropic_a_MHz": {"HSE06": 93.7, "DD-PBE0": 95.8, "r²SCAN": 86.0, "PBEsol": 48.0, "PBEsol on the mesh": 43.6}, "core's_part_of_a_in_HSE06_MHz": 19.4, "axial_b_MHz": {"HSE06": 35.0, "DD-PBE0": 34.9, "r²SCAN": 31.5, "PBEsol": 25.2, "PBEsol on the mesh": 23.7}, "principal_values_in_HSE06_MHz": [164, 62.7, 54.7], "axis_of_b_in_HSE06": "0.21 0.96 -0.16", "quadrupole_coupling_eQVzz/h_MHz": {"HSE06": -9.54, "DD-PBE0": -9.49, "r²SCAN": -8.86, "PBEsol": -7.12, "PBEsol on the mesh": -6.8}, "η_in_HSE06": 0.5}, {"nucleus": "¹⁷O", "count": 1, "role": "the defect's own", "place_Å": "0.51 0.68 -0.28", "from_the_nearest_atom_with_the_most_spin_Å": 1.8, "neighbours": "1 Mo at 1.80 Å and 2 In at 2.21 to 2.30 Å", "spin_on_each_atom": {"HSE06": -0.021, "DD-PBE0": -0.02, "r²SCAN": -0.022, "PBEsol": -0.01, "PBEsol on the mesh": -0.006}, "spin_in_its_sphere_in_HSE06": {"s": -0.001, "p": -0.031}, "isotropic_a_MHz": {"HSE06": 4.17, "DD-PBE0": 3.92, "r²SCAN": 4.12, "PBEsol": 0.6, "PBEsol on the mesh": -0.41}, "core's_part_of_a_in_HSE06_MHz": -5.05, "axial_b_MHz": {"HSE06": 5.12, "DD-PBE0": 5.0, "r²SCAN": 4.83, "PBEsol": 2.67, "PBEsol on the mesh": 2.78}, "principal_values_in_HSE06_MHz": [14.4, -5.11, 3.23], "quadrupole_coupling_eQVzz/h_MHz": {"HSE06": 3.75, "DD-PBE0": 3.73, "r²SCAN": 3.64, "PBEsol": 3.28, "PBEsol on the mesh": 3.35}, "η_in_HSE06": 0.18}, {"nucleus": "¹¹⁵In", "count": 1, "place_Å": "-0.26 1.24 2.96", "from_the_nearest_atom_with_the_most_spin_Å": 3.31, "neighbours": "6 O at 2.13 to 2.31 Å", "spin_on_each_atom": {"HSE06": 0.009, "DD-PBE0": 0.009, "r²SCAN": 0.011, "PBEsol": 0.01, "PBEsol on the mesh": 0.01}, "spin_in_its_sphere_in_HSE06": {"s": 0.007, "p": 0.004, "d": 0.001}, "isotropic_a_MHz": {"HSE06": 199, "DD-PBE0": 203, "r²SCAN": 250, "PBEsol": 233, "PBEsol on the mesh": 244}, "axial_b_MHz": {"HSE06": 4.77, "DD-PBE0": 4.82, "r²SCAN": 4.68, "PBEsol": 4.31, "PBEsol on the mesh": 4.15}, "principal_values_in_HSE06_MHz": [209, 194, 194], "axis_of_b_in_HSE06": "0.17 0.71 0.68", "quadrupole_coupling_eQVzz/h_MHz": {"HSE06": 187, "DD-PBE0": 187, "r²SCAN": 179, "PBEsol": 181, "PBEsol on the mesh": 183}, "η_in_HSE06": 0.07}, {"nucleus": "¹¹⁵In", "count": 1, "place_Å": "-0.29 -3.09 -2.14", "from_the_nearest_atom_with_the_most_spin_Å": 3.42, "neighbours": "6 O at 2.13 to 2.24 Å", "spin_on_each_atom": {"HSE06": 0.007, "DD-PBE0": 0.007, "r²SCAN": 0.009, "PBEsol": 0.009, "PBEsol on the mesh": 0.01}, "spin_in_its_sphere_in_HSE06": {"s": 0.006, "p": 0.003}, "isotropic_a_MHz": {"HSE06": 176, "DD-PBE0": 180, "r²SCAN": 234, "PBEsol": 236, "PBEsol on the mesh": 266}, "axial_b_MHz": {"HSE06": 3.02, "DD-PBE0": 3.06, "r²SCAN": 2.9, "PBEsol": 2.59, "PBEsol on the mesh": 2.44}, "principal_values_in_HSE06_MHz": [182, 173, 173], "axis_of_b_in_HSE06": "-0.03 0.57 0.82", "quadrupole_coupling_eQVzz/h_MHz": {"HSE06": 129, "DD-PBE0": 128, "r²SCAN": 123, "PBEsol": 129, "PBEsol on the mesh": 128}, "η_in_HSE06": 0.73}, {"nucleus": "¹¹⁵In", "count": 1, "place_Å": "-2.88 1.63 0.00", "from_the_nearest_atom_with_the_most_spin_Å": 3.32, "neighbours": "6 O at 2.12 to 2.22 Å", "spin_on_each_atom": {"HSE06": 0.004, "DD-PBE0": 0.004, "r²SCAN": 0.005, "PBEsol": 0.004, "PBEsol on the mesh": 0.005}, "spin_in_its_sphere_in_HSE06": {"s": 0.004, "p": 0.001}, "isotropic_a_MHz": {"HSE06": 117, "DD-PBE0": 119, "r²SCAN": 140, "PBEsol": 117, "PBEsol on the mesh": 160}, "axial_b_MHz": {"HSE06": 1.75, "DD-PBE0": 1.76, "r²SCAN": 1.67, "PBEsol": 1.91, "PBEsol on the mesh": 1.39}, "principal_values_in_HSE06_MHz": [120, 115, 115], "axis_of_b_in_HSE06": "-0.62 0.77 -0.15", "quadrupole_coupling_eQVzz/h_MHz": {"HSE06": -127, "DD-PBE0": -127, "r²SCAN": -121, "PBEsol": -120, "PBEsol on the mesh": -118}, "η_in_HSE06": 0.95}, {"nucleus": "¹¹⁵In", "count": 1, "place_Å": "-0.22 1.94 -2.06", "from_the_nearest_atom_with_the_most_spin_Å": 3.52, "neighbours": "7 O at 2.14 to 2.30 Å", "spin_on_each_atom": {"HSE06": 0.005, "DD-PBE0": 0.005, "r²SCAN": 0.006, "PBEsol": 0.008, "PBEsol on the mesh": 0.006}, "spin_in_its_sphere_in_HSE06": {"s": 0.004, "p": 0.002}, "isotropic_a_MHz": {"HSE06": 103, "DD-PBE0": 105, "r²SCAN": 143, "PBEsol": 223, "PBEsol on the mesh": 161}, "axial_b_MHz": {"HSE06": 2.39, "DD-PBE0": 2.41, "r²SCAN": 2.23, "PBEsol": 1.33, "PBEsol on the mesh": 1.84}, "principal_values_in_HSE06_MHz": [107, 100, 100], "axis_of_b_in_HSE06": "0.17 0.82 -0.55", "quadrupole_coupling_eQVzz/h_MHz": {"HSE06": 130, "DD-PBE0": 130, "r²SCAN": 125, "PBEsol": 123, "PBEsol on the mesh": 124}, "η_in_HSE06": 0.86}, {"nucleus": "¹¹⁵In", "count": 1, "place_Å": "2.26 -0.97 2.98", "from_the_nearest_atom_with_the_most_spin_Å": 3.89, "neighbours": "6 O at 2.09 to 2.20 Å", "spin_on_each_atom": {"HSE06": 0.004, "DD-PBE0": 0.004, "r²SCAN": 0.004, "PBEsol": 0.006, "PBEsol on the mesh": 0.005}, "spin_in_its_sphere_in_HSE06": {"s": 0.002, "p": 0.001, "d": 0.001}, "isotropic_a_MHz": {"HSE06": 67.2, "DD-PBE0": 68.3, "r²SCAN": 94.6, "PBEsol": 149, "PBEsol on the mesh": 122}, "axial_b_MHz": {"HSE06": 2.28, "DD-PBE0": 2.31, "r²SCAN": 2.3, "PBEsol": 1.58, "PBEsol on the mesh": 1.73}, "principal_values_in_HSE06_MHz": [71.8, 65.0, 64.9], "axis_of_b_in_HSE06": "0.53 -0.17 0.83", "quadrupole_coupling_eQVzz/h_MHz": {"HSE06": 143, "DD-PBE0": 142, "r²SCAN": 134, "PBEsol": 133, "PBEsol on the mesh": 134}, "η_in_HSE06": 0.72}, {"nucleus": "¹¹⁵In", "count": 1, "caution": "Some of these results are doubtful; see the notes after them.", "place_Å": "2.26 1.68 0.64", "from_the_nearest_atom_with_the_most_spin_Å": 3.66, "neighbours": "6 O at 2.12 to 2.22 Å", "spin_on_each_atom": {"HSE06": 0.003, "DD-PBE0": 0.003, "r²SCAN": 0.004, "PBEsol": 0.004, "PBEsol on the mesh": 0.005}, "spin_in_its_sphere_in_HSE06": {"s": 0.002, "p": 0.002}, "isotropic_a_MHz": {"HSE06": 39.9, "DD-PBE0": 40.3, "r²SCAN": 51.4, "PBEsol": 52.8, "PBEsol on the mesh": 86.0}, "axial_b_MHz": {"HSE06": 2.11, "DD-PBE0": 2.13, "r²SCAN": 2.2, "PBEsol": 2.08, "PBEsol on the mesh": 1.81}, "principal_values_in_HSE06_MHz": [44.1, 38.0, 37.6], "axis_of_b_in_HSE06": "0.67 0.74 0.00", "quadrupole_coupling_eQVzz/h_MHz": {"HSE06": 227, "DD-PBE0": 226, "r²SCAN": 216, "PBEsol": 222, "PBEsol on the mesh": 223}, "η_in_HSE06": 0.27, "notes_on_the_results": {"caution": ["Between the one k-point and the mesh, PBEsol differs by over a third in this shell's largest hyperfine coupling, so every method is rough there."]}}], "agreement_between_methods": {"about": "Each is against HSE06. The overlap is 1 − Σ|s − s′|/Σ(|s| + |s′|) over all atoms, and is 1 where their spins are the same. The counts and the mean are over the shells above that have a principal value of 5 MHz or more in HSE06, and the mean is of the changes' sizes, in the principal value whose axis lies nearest to that of HSE06's largest. DD-PBE0 has nearly HSE06's share of exact exchange in this host, so their agreement is little test.", "DD-PBE0": {"overlap_of_the_atoms'_spins": 1.0, "shells_with_the_same_sign_of_a": "8 of 8", "same_strongest_shell": true, "mean_change_in_the_largest_principal_value_percent": 2}, "r²SCAN": {"overlap_of_the_atoms'_spins": 0.97, "shells_with_the_same_sign_of_a": "8 of 8", "same_strongest_shell": true, "mean_change_in_the_largest_principal_value_percent": 24}, "PBEsol": {"overlap_of_the_atoms'_spins": 0.75, "shells_with_the_same_sign_of_a": "8 of 8", "same_strongest_shell": true, "mean_change_in_the_largest_principal_value_percent": 50}}, "host_crystal": {"space_group": "Ia-3", "primitive_cell_Å": ["5.0785 5.0785 5.0785", "5.0785 -5.0785 -5.0785", "-5.0785 5.0785 -5.0785"], "supercell_matrix": [[-1, 1, 0], [-1, -1, -2], [-1, -2, -1]], "nearest_image_Å": 14.4}, "run_times": ["a rough start in PBEsol or PBEsol+U, an HSE06 relaxation, and the couplings in HSE06 and then in the three other methods, and in PBEsol on a mesh, in VASP (161 atoms): 37,605 s on 32 vCPUs (AMD EPYC)."]}